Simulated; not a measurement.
{"formula": "CrB2", "space_group": "P6/mmm", "property": "relaxed structure and ground state", "method": {"name": "revPBE+D3", "program": "dft", "in_general": "The crystal is relaxed with density functional theory in a plane-wave PAW code, using revPBE+D3, with spin. That is revPBE, a GGA functional, with the D3(BJ) correction for dispersion forces. DFT starts from a learned potential's guess (PET-MAD or PET-OMat) where that lies near the starting structure, and from the starting structure too where the guess goes far. A few collinear magnetic orders are tried wherever a moment survives, and the relaxation keeps the starting symmetry unless such an order lowers it. All this is at 0 K, for perfectly ordered crystals, without zero-point energy, spin–orbit coupling or a Hubbard U."}, "caution": "Some of these results are doubtful; see the notes after them.", "values": {"volume_Å3_per_atom": 7.38, "density_g_per_cm3": 5.52, "formation_energy_eV_per_atom": -0.43, "band_gap_eV": 0.0, "magnetic_order": "antiferromagnetic", "net_spin_moment_μB_per_formula_unit": 0.0, "largest_atomic_spin_moment_μB": 1.09}, "structure": {"cell": {"a": 2.923, "c": 2.992}, "sites": [["Cr", "1a", 0, 0, 0], ["B", "2d", "1/3", "2/3", 0.5]], "relaxed_in": "revPBE+D3", "starting_structure": "a measured one from the Crystallography Open Database", "before_relaxation": {"space_group": "P6/mmm", "cell": {"a": 2.97, "c": 3.07}, "sites": [["Cr", "1a", 0, 0, 0], ["B", "2d", "1/3", "2/3", 0.5]]}}, "measured": ["Measured at an unlisted temperature: a = 2.970 Å and c = 3.070 Å (Post et al., Acta Metallurgica, 1954; COD 1510641). The relaxed volume is 5.6% smaller."], "notes_on_the_results": {"notes": ["Relaxed CrB₂: space group P6/mmm, 3 atoms in the primitive cell, 7.38 Å³ per atom, 5.52 g/cm³", "Neighbours: Cr has 12 B at 2.26 Å and 8 Cr (6 at 2.92 and 2 at 2.99 Å). B has 3 B at 1.69 Å and 6 Cr at 2.26 Å.", "Formation energy: −0.430 eV per atom, from antiferromagnetic bcc Cr (space group Im-3m) and α-rhombohedral B (space group R-3m).", "Magnetism: antiferromagnetic, with no net moment. Spins are opposed in 2/3 of the Cr–Cr pairs at 2.92 Å and in none at 2.99 Å. The spins form (110) layers 1.5 Å apart, two up and two down. The moments within atomic spheres, whose radii are about 0.4 of each atom's shortest bond and so grow with it, are Cr ±1.09 μB.", "This is the lowest state found from 13 collinear starts. On the structure relaxed from parallel spins, rougher runs with fewer k-points give the states these energies in meV per Cr, by the share of Cr–Cr pairs that are opposed: this order (2/3 at 2.93 Å, none at 2.97 Å and 1/3 at 5.07 Å), −39; 2/3 at 2.93 Å, none at 2.97 Å and 2/3 at 5.07 Å, −36; 1/3 at 2.93 Å, all at 2.97 Å and 2/3 at 5.07 Å, −4.4; parallel (0.8 μB on Cr), 0. With each relaxed and with the full k-points, this state lies 41 meV per Cr below parallel spins. The list leaves out further states, from +7.9 up.", "By our own fit to the orders' energies, the couplings compete. So a non-collinear order, which this search leaves out, is likely to be lower.", "Band gap (revPBE+D3): none, so it is a metal. The density of states at the Fermi level, averaged over about 0.1 eV, is 0.45 per eV per atom."]}, "run_times": {"this_calculation": ["revPBE+D3 single point, 17 runs: from 1 s (3 atoms, 12×12×12 k-mesh, light settings) to 20 s (12 atoms, 432 k-points, spin-polarised, light settings) on 4 vCPUs (Intel Xeon), summing to 98 s.", "revPBE+D3 single point, 3 runs (spin-polarised): from 16 s (6 atoms, 6,912 k-points) to 75 s (12 atoms, 3,456 k-points) on 16 vCPUs (AMD EPYC), summing to 2.5 min.", "revPBE+D3 relaxation, 5 runs (spin-polarised): from 16 s (3 atoms, 1,911 k-points, 7 steps) to 76 s (6 atoms, 720 k-points, 7 steps) on 4 vCPUs (Intel Xeon), summing to 4.1 min.", "revPBE+D3 relaxation, 6 runs (spin-polarised): from 12 s (3 atoms, 11,638 k-points, 5 steps) to 66 s (12 atoms, 420 k-points, 6 steps) on 16 vCPUs, summing to 3.2 min.", "revPBE+D3 single point with band energies (12 atoms, 3,456 k-points, bands at 390 k-points, spin-polarised): 85 s on 16 vCPUs (AMD EPYC).", "s-dftd3, D3 dispersion energies at several volumes (3 atoms): 2 s on 4 vCPUs (Intel Xeon).", "Together these used 2.3 vCPU-hours."]}}